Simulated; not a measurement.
{"material": "amorphous B₆₀Si₂₁Na₁₉ oxide", "family": "silicate glasses and oxynitrides", "design": {"base": "B", "second": "Si", "second_percent": 21, "third": "Na", "third_percent": 19, "fourth": null, "fourth_percent": 0, "nitrogen": 0}, "nominal_atomic_percent": {"B": 24.84, "Na": 7.87, "O": 58.59, "Si": 8.7}, "method": "One cell of this glass, which learned potentials quenched from the melt and DFT then relaxed. One cell's values scatter about the glass's. Springs kept the hot anions from pairing. So fast a quench leaves more disorder than a real glass has, and the composition may really crystallise or unmix. VASP then calculated the cells in r²SCAN+rVV10 at one k-point, without spin. A cell counts as relaxed if no force is over 0.15 eV/Å. A learned potential proposes how the ions follow a strain or a field, and directions in which it slides are pinned. That can leave one cell's modulus a fifth too high. The moduli are Voigt's averages, an upper bound. Neighbours are counted within 1.32 times the cation's usual distance to its three nearest anions, and their means are over the cations. The mean bond length averages each kind of bond's median. The formation energy is from the elements' crystals and molecules, whose runs had their own cutoff and k-meshes, with no correction. The electrons' responses are plain r²SCAN's. The spectrum is of independent electrons on a finer mesh, with the empty bands raised by HSE06's shift. Tauc's line is fitted where α is 30,000 to 200,000 per cm, and no gap is given where it ends well below the cells' lowest transitions. The index is at 633 nm, from ε∞ in a finite field, with that spectrum's dispersion.", "check_against_measurements": {"summary": "Against measurements on dense films and bulk glasses of oxides and oxynitrides, this method's mean error, and its root-mean-square error in a change, were: density 1% low and 5% (45 cases); Young's modulus 18% low and 21% (29 cases); index 1% high and 3% (34 cases); dielectric constant κ 3% low and 37% (76 cases); Tauc gap 13% low and 23% (31 cases, and 1 with no value). Over amorphous materials of all sorts, they were 1% high and 2% for 50 bond lengths, and 1% high and 13% for 53 coordination numbers. No formation energy or thermal conductivity was compared.", "properties": {"density": {"bar": "met", "least_change_taken_as_resolved": "12%"}, "Young's modulus": {"bar": "missed, with an error in a change of 21% (23% among films), against a bar of 11% and 64% for predicting no change", "least_change_taken_as_resolved": "26%"}, "refractive index": {"bar": "missed, with an error in a change of 4.1% among films, against a bar of 3.5% and 19% for predicting no change", "least_change_taken_as_resolved": "7%"}, "dielectric constant κ": {"bar": "missed, with an error in a change of 37% (45% among films), against a bar of 15% and 90% for predicting no change", "least_change_taken_as_resolved": "57%"}, "Tauc gap": {"bar": "missed, with an error in a change of 23%, against a bar of 9% and 39% for predicting no change", "least_change_taken_as_resolved": "26%"}, "mean bond length": {"bar": "missed, with an error in a change of 2.7% among films, against a bar of 2% and 22% for predicting no change", "least_change_taken_as_resolved": "4%"}, "mean coordination number": {"bar": "missed, with an error in a change of 13% (15% among films), against a bar of 10% and 69% for predicting no change", "least_change_taken_as_resolved": "17%"}}}, "atoms_in_the_cell": {"B": 24, "Na": 8, "O": 58, "Si": 9}, "density_g_per_cm3": 2.094, "youngs_modulus_gpa": 34.362, "mean_coordination": 3.854, "mean_bond_length_angstrom": 1.741, "formation_energy_ev_per_atom": -2.608, "static_dielectric_constant": 5.073, "refractive_index": 1.471, "tauc_gap_ev": 6.929, "bulk_modulus_gpa": 22.993, "shear_modulus_gpa": 13.735, "electronic_dielectric_constant": 2.139, "hse06_gap_between_levels_at_gamma_ev": 5.77, "failures": [], "structure_from_the_learned_potential": {"cubic_cell_side_angstrom": 10.934, "positions_angstrom": {"B": [[6.368, 3.134, 2.769], [1.074, 8.769, 3.324], [8.876, 9.807, 6.407], [3.735, 7.321, 6.648], [6.882, 10.325, 4.92], [5.64, 7.494, 8.326], [6.828, 6.862, 10.469], [8.451, 5.12, 5.519], [4.657, 1.241, 2.477], [0.655, 0.129, 4.173], [5.058, 0.742, 5.899], [3.435, 5.279, 5.375], [7.746, 4.807, 3.765], [3.244, 0.271, 4.652], [1.733, 8.608, 5.726], [5.009, 9.818, 3.429], [3.774, 0.152, 10.665], [2.318, 1.087, 1.394], [7.971, 8.113, 7.942], [0.558, 6.595, 2.364], [4.39, 0.786, 8.327], [0.266, 8.52, 9.626], [3.097, 4.4, 0.278], [8.519, 5.606, 7.962]], "Na": [[2.956, 8.955, 8.828], [5.598, 6.932, 3.897], [7.001, 0.527, 1.055], [2.04, 2.453, 6.142], [3.652, 4.833, 8.391], [10.663, 10.112, 1.315], [8.902, 1.71, 5.566], [9.202, 7.904, 4.437]], "O": [[4.607, 2.128, 8.628], [4.089, 3.68, 10.627], [4.089, 6.53, 5.604], [8.223, 10.212, 5.232], [2.536, 0.822, 0.098], [1.365, 7.642, 9.758], [0.077, 7.773, 2.831], [6.238, 9.408, 4.175], [7.52, 2.642, 2.134], [1.803, 8.235, 4.443], [3.864, 10.87, 9.219], [7.759, 5.993, 4.674], [4.334, 7.211, 7.895], [5.389, 0.118, 2.691], [8.029, 9.129, 8.955], [3.12, 7.345, 0.832], [0.729, 9.37, 6.232], [8.503, 5.027, 2.576], [8.129, 4.459, 8.634], [1.004, 1.268, 1.798], [0.213, 9.922, 3.642], [6.432, 4.269, 3.507], [9.679, 10.75, 6.986], [0.627, 6.345, 1.014], [2.916, 4.561, 6.334], [8.599, 10.177, 0.489], [3.283, 1.185, 2.354], [3.899, 10.078, 4.348], [8.829, 3.846, 0.169], [1.066, 5.658, 3.214], [2.742, 4.266, 1.575], [10.712, 1.241, 4.108], [10.158, 3.034, 2.232], [1.503, 3.172, 3.626], [4.861, 0.276, 7.157], [5.796, 7.307, 9.666], [7.681, 7.672, 0.189], [8.41, 6.812, 8.527], [3.843, 9.796, 0.349], [2.701, 8.203, 6.652], [1.159, 0.852, 7.418], [6.297, 0.582, 5.339], [2.475, 5.304, 10.367], [6.797, 5.5, 10.727], [3.463, 4.957, 4.009], [8.494, 3.94, 4.83], [1.956, 9.199, 2.207], [3.981, 1.318, 5.238], [4.932, 1.082, 0.084], [6.572, 2.958, 10.173], [5.183, 2.506, 2.572], [10.132, 8.339, 10.411], [1.895, 0.454, 4.64], [9.02, 5.426, 6.696], [6.572, 7.895, 7.461], [0.465, 9.575, 8.796], [8.768, 8.51, 6.77], [4.628, 8.685, 2.586]], "Si": [[0.342, 10.471, 7.413], [8.772, 3.669, 1.769], [5.043, 2.451, 10.175], [0.379, 2.227, 2.95], [8.556, 8.931, 10.475], [2.223, 4.53, 3.094], [7.587, 4.23, 10.142], [1.856, 6.697, 0.05], [3.391, 8.811, 1.542]]}}, "structure_relaxed_by_dft": {"cubic_cell_side_angstrom": 10.88, "positions_angstrom": {"B": [[6.346, 3.176, 2.692], [1.021, 8.697, 3.325], [8.885, 9.805, 6.409], [3.771, 7.242, 6.624], [6.839, 10.31, 4.936], [5.649, 7.44, 8.329], [6.82, 6.799, 10.467], [8.425, 5.183, 5.415], [4.646, 1.245, 2.458], [0.577, 0.112, 4.168], [4.973, 0.784, 5.838], [3.463, 5.24, 5.342], [7.731, 4.867, 3.654], [3.181, 0.298, 4.596], [1.755, 8.544, 5.712], [4.979, 9.768, 3.436], [3.716, 0.102, 10.599], [2.294, 1.074, 1.404], [7.977, 8.099, 7.951], [0.514, 6.515, 2.354], [4.257, 0.775, 8.26], [0.293, 8.476, 9.605], [3.084, 4.327, 0.304], [8.492, 5.606, 7.887]], "Na": [[3.012, 8.799, 8.836], [5.552, 6.83, 3.798], [6.967, 0.532, 1.063], [2.006, 2.468, 6.087], [3.6, 4.667, 8.37], [10.691, 10.106, 1.276], [8.788, 1.749, 5.537], [8.955, 8.078, 4.133]], "O": [[4.484, 2.116, 8.588], [4.113, 3.637, 10.631], [4.153, 6.473, 5.568], [8.184, 10.225, 5.255], [2.492, 0.792, 0.109], [1.365, 7.559, 9.721], [0.041, 7.709, 2.795], [6.204, 9.369, 4.202], [7.505, 2.677, 2.075], [1.77, 8.155, 4.428], [3.78, 10.78, 9.156], [7.745, 6.062, 4.555], [4.361, 7.12, 7.876], [5.372, 0.123, 2.695], [8.032, 9.096, 8.992], [3.038, 7.245, 0.917], [0.803, 9.358, 6.229], [8.494, 5.073, 2.46], [8.072, 4.438, 8.515], [0.987, 1.253, 1.829], [0.134, 9.834, 3.666], [6.404, 4.341, 3.394], [9.717, 10.746, 6.956], [0.56, 6.223, 1.004], [2.917, 4.542, 6.302], [8.572, 10.103, 0.611], [3.272, 1.184, 2.348], [3.851, 10.043, 4.333], [8.835, 3.79, 0.084], [1.059, 5.612, 3.216], [2.688, 4.169, 1.585], [10.575, 1.229, 4.093], [10.14, 3.072, 2.214], [1.481, 3.139, 3.677], [4.718, 0.299, 7.076], [5.794, 7.273, 9.674], [7.681, 7.593, 0.259], [8.429, 6.788, 8.511], [3.768, 9.68, 0.326], [2.728, 8.113, 6.624], [1.277, 0.874, 7.442], [6.242, 0.626, 5.334], [2.462, 5.224, 10.325], [6.792, 5.427, 10.666], [3.477, 4.922, 3.971], [8.464, 3.996, 4.725], [1.91, 9.178, 2.22], [3.923, 1.366, 5.138], [4.902, 1.021, 0.069], [6.549, 2.896, 10.052], [5.178, 2.511, 2.521], [10.125, 8.32, 10.428], [1.827, 0.458, 4.586], [8.965, 5.471, 6.607], [6.578, 7.875, 7.473], [0.503, 9.532, 8.783], [8.765, 8.518, 6.782], [4.593, 8.635, 2.589]], "Si": [[0.429, 10.452, 7.413], [8.769, 3.688, 1.692], [5.016, 2.399, 10.115], [0.354, 2.22, 2.969], [8.542, 8.872, 10.516], [2.209, 4.48, 3.104], [7.565, 4.17, 10.029], [1.811, 6.597, 0.07], [3.335, 8.737, 1.56]]}}, "run_times": ["melt and quench on the learned potential PET-MAD-S 1.6 (with VASP's single points, to correct its pressure), 6 runs (96 to 104 atoms): 5,805 to 12,353 s each on 4 vCPUs (AMD EPYC, Intel Xeon).", "r²SCAN+rVV10 relaxation in VASP, 6 runs (96 to 104 atoms): 871 to 3,485 s each on 16 vCPUs (AMD EPYC, Intel Xeon).", "r²SCAN response to a field in VASP, 4 runs (99 to 104 atoms): 1,269 to 1,966 s each on 16 vCPUs (AMD EPYC, Intel Xeon).", "r²SCAN response to a field in VASP (again, by damped steps, as the Born charges had missed their sum rule) (104 atoms): 1,589 s on 16 vCPUs (Intel Xeon).", "r²SCAN+rVV10 force constants in VASP, 4 runs (99 to 104 atoms): 961 to 1,463 s each on 16 vCPUs (AMD EPYC).", "r²SCAN+rVV10 elastic constants in VASP, 6 runs (96 to 104 atoms): 1,366 to 3,454 s each on 16 vCPUs (AMD EPYC, Intel Xeon).", "HSE06 levels in VASP, 4 runs (99 to 104 atoms): 116 to 213 s each on 16 vCPUs (AMD EPYC).", "r²SCAN optical spectrum in VASP, 4 runs (99 to 104 atoms): 530 to 1,034 s each on 16 vCPUs (AMD EPYC, Intel Xeon)."]}